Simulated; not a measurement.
{"fragment": "cyclo[CH2CH2CH2CHCH]", "formula": "C5H8", "face": "C54-TiSi₂(111)", "about": "Part of a network of reactions for the thermal atomic layer deposition of TiSi2 on itself. The slab was cut from the crystal at rev-vdW-DF2's lattice (a = 4.805, b = 8.267, c = 8.541 Å), and is 6.9 Å thick, with its lowest 42% of atoms held and Si outermost. In rev-vdW-DF2 it had the lowest surface energy of 26 endings of 9 low-index faces that aren't polar, each in its smallest cell, at chemical potentials midway between those of the film's equilibria with its two neighbouring solids. In rev-vdW-DF2's tests of this slab with Cl, CO and an adatom, a finer k-mesh than the energies' moved an energy of adsorption by up to 0.01 eV (1.1%), a wider cell (where the site was the same) by 0.006 eV (0.5%), and more held layers by 0.04 eV (3.5%), where the percentages are of those energies' mean size. The film is taken to be this form of the crystal, though it may grow in another, or be amorphous.", "method": "Plane-wave PAW DFT. rev-vdW-DF2 made the structures and vibrations, from starts that learned potentials proposed, and r²SCAN+rVV10, optB88-vdW and RPBE are single points on those structures. optB88-vdW is close kin to rev-vdW-DF2, so their agreement shows little, and RPBE has no dispersion, so it binds large fragments too weakly. A star marks what is adsorbed. Each fragment is alone in its cell on a clean face, where a film that grows is crowded and rough. Energies are electronic, with no zero-point energy unless they say so. The slab is Ti24Si48, with its lowest 30 atoms held, in a cell of 1.36 nm² by 25 Å, with a dipole correction. Its k-mesh is 2×2 shifted for structures and 3×3 for energies, which are extrapolated from a Gaussian smearing of 0.2 eV. Each energy had a search for lower electronic states. rev-vdW-DF2's also tested for a magnet, and the other methods have spin only where it found one. Free molecules and solids were relaxed in rev-vdW-DF2 too, in cells and meshes of their own, and each method has one cutoff for them and the slab. Atoms count as bonded within 1.22 times the sum of their covalent radii plus 0.1 Å, and hollows of different stacking aren't told apart. Wavenumbers are with the slab held still, so by the reduced mass the stretch of a bond to one of its atoms is too low, by up to about half where that atom is much the lighter.", "search": "The learned potential PET-MAD relaxed 112 starts, which were made by docking it at random sites. It then tried 96 changes to the lowest. Another learned potential relaxed 144 more starts. DFT relaxed 5 of the proposed structures.", "known_errors": ["Against 9 binding energies of H, O and small molecules on Ru, Rh and Ir, derived from measurements, the mean absolute error was 0.33 eV (29% of the mean size) in rev-vdW-DF2, 0.49 (43%) in r²SCAN+rVV10, 0.33 (29%) in optB88-vdW and 0.29 (25%) in RPBE. In rev-vdW-DF2, all of them were too strong. RPBE's error is mostly that of NH₃ and two alkanes, which it binds too weakly or not at all. In rev-vdW-DF2, 7 differences between them of over 0.2 eV (0.61 on average) were 25% off, and 100% had the right sign. So rev-vdW-DF2 missed our pass mark (0.2 eV and 25%, with differences under 50% off and 85% right in sign). Trends between faces are barely tested. No measured case had a halogen, a precursor or a large ligand, or was on Mo or a compound.", "A random 75 early fragments were searched again, about three times as hard and from another seed. In rev-vdW-DF2 that found a state over 0.1 eV lower (3% of a mean formation energy) in 6 of them, by at most 0.8 eV. The larger ones among them had had about 50 to 65 starts on PET-MAD, where later ones have 112."], "adsorption_energy_eV": {"reaction": "cyclo[CH2CH2CH2CHCH](g) → cyclo[CH2CH2CH2CHCH]*", "rev-vdW-DF2": -0.78, "r²SCAN+rVV10": -0.87, "optB88-vdW": -0.76, "RPBE": 0.27, "range": "1.14 eV, 170% of their mean size (0.11 eV without RPBE)", "signs": "differ, but only by RPBE's"}, "formation_energy_eV": {"reaction": "5 CH4(g) → cyclo[CH2CH2CH2CHCH]* + 6 H2(g)", "rev-vdW-DF2": 4.03, "r²SCAN+rVV10": 4.56, "optB88-vdW": 4.04, "RPBE": 5.64, "range": "1.61 eV, 35% of their mean size (0.53 eV without RPBE)", "signs": "agree"}, "desorption": {"about": "Whole, by detailed balance with an ideal gas, assuming that every collision sticks with no barrier, on 15 sites a nm². It may react sooner. The adsorbate's atoms vibrate harmonically on a rigid slab, with imaginary modes and those under 50 cm⁻¹ raised to that, which understates the entropy of what is loosely bound.", "°C": [200, 300, 400], "rev-vdW-DF2_zero_point_change_on_adsorbing_eV": 0.03, "free_energy_of_adsorption_at_10_Pa_eV": {"rev-vdW-DF2": [0.59, 0.87, 1.15], "r²SCAN+rVV10": [0.5, 0.78, 1.06], "optB88-vdW": [0.61, 0.88, 1.16]}, "log10_rate_constant_per_s": {"rev-vdW-DF2": [10.3, 11.6, 12.5], "r²SCAN+rVV10": [9.3, 10.8, 11.8], "optB88-vdW": [10.5, 11.7, 12.6], "range": [1.2, 0.9, 0.8]}, "unbound_at_this_structure_or_too_weakly_bound_for_a_rate_in": ["RPBE"]}, "in_rev-vdW-DF2": {"bonded": "C to 1 Si and 1 Ti; C to 1 Si", "bonds_to_the_slab_Å": {"C1–Si(s)": [1.98], "C1–Ti(s)": [2.54], "C3–Si(s)": [2.0]}, "own_bonds_Å": {"C1–C3": 1.54, "C3–C5": 1.56, "C5–C8": 1.54, "C1–C11": 1.55, "C8–C11": 1.53}, "bader_charge_e": -1.13, "bader_charges_e": {"C1": -0.67, "C3": -0.57, "C5": 0.03, "C8": 0.04, "C11": 0.05}, "work_function_eV": {"clean": 4.68, "with_it": 4.18}, "d_band_centre_of_the_bonded_atoms_when_clean_eV": 1.13, "largest_move_of_a_slab_atom_Å": 0.33, "wavenumbers_cm-1": "56 85 120 175 192 266 377 545 567 675 800 841 851 882 894 985 989 1013 1039 1053 1125 1163 1197 1211 1240 1268 1284 1301 1427 1435 1445 2818 2919 2928 2930 2938 2975 2980 3000", "poses_and_their_eV_above_it_on_the_structures_mesh": [["C to 1 Si and 1 Ti; C to 1 Si", 0.0], ["C to 1 Si (×2)", 0.15], ["C to 1 Si and 1 Ti; H to 1 Ti; C to 1 Si", 0.2]], "structure_Å": "C1 0.00 0.00 1.36; H2 -0.23 1.08 1.21; C3 1.52 -0.28 1.38; H4 2.04 0.61 1.76; C5 1.69 -1.47 2.39; H6 2.08 -2.38 1.91; H7 2.43 -1.17 3.15; C8 0.30 -1.72 3.01; H9 0.35 -1.98 4.08; H10 -0.19 -2.57 2.49; C11 -0.50 -0.44 2.75; H12 -0.23 0.34 3.49; H13 -1.59 -0.59 2.80; Ti(s) 0.53 0.87 -0.97; Si(s) -0.94 -1.11 0.02; Si(s) 2.37 -0.76 -0.37"}, "run_times": ["a search for a fragment's poses with the learned potential PET-MAD (85 atoms): 532 s on 16 vCPUs (AMD EPYC).", "relaxations with a learned potential, and not DFT (85 atoms): 33 s on one shared H100.", "rev-vdW-DF2 relaxation of a slab, 6 runs (72 to 85 atoms): 25 to 247 s each on 16 vCPUs (AMD EPYC, Intel Xeon).", "rev-vdW-DF2 single point on a slab, with a search for lower electronic states, 3 runs (72 to 85 atoms): 14 to 291 s each on 16 vCPUs (AMD EPYC).", "r²SCAN+rVV10 single point on a slab, with a search for lower electronic states, 2 runs (72 to 85 atoms): 85 s each on 16 vCPUs (AMD EPYC).", "optB88-vdW single point on a slab, with a search for lower electronic states, 2 runs (72 to 85 atoms): 27 to 36 s each on 16 vCPUs (AMD EPYC).", "RPBE single point on a slab, with a search for lower electronic states, 2 runs (72 to 85 atoms): 19 to 39 s each on 16 vCPUs (AMD EPYC).", "rev-vdW-DF2 force constants of an adsorbate by finite differences in the DFT code, 3 runs (85 atoms): 235 to 411 s each on 16 vCPUs (AMD EPYC)."]}